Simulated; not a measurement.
{"formula": "Ca3Hf3WN8", "space_group": "R-3m", "property": "relaxed structure and formation energy", "method": {"name": "r²SCAN", "program": "dft", "known_error": "On compounds other than oxides and halides in our tests, it missed measured formation enthalpies by 0.06 eV per atom and volumes by 1.6% on average. Its competing phases and elements may have used any of our builds. Put on one zero, their energies agreed within 0.13 meV per atom in nine of ten, but about one magnetic run in fifty ended in another state."}, "notes": ["A learned potential took the relaxation's first steps, and DFT finished it. No distortion of lower symmetry was looked for, except any that an order of spins or orbitals brings, so the crystal may be unstable against one.", "The values with spin–orbit coupling rest on a further run, with no atom moved. All the others leave it out.", "The hull is built from a list of measured and predicted phases of these elements, in the same method. Most of those were relaxed by a learned potential and then loosely by DFT, which in a few left the potential's cell as it was.", "In our tests the cohesive energies of 22 transition metals missed by 0.4 eV per atom on average, and a compound carries its elements' errors in proportion.", "A label such as N1 counts that element's sites, in the structure's order.", "The formation energy is relative to fcc Ca, hcp Hf, bcc W and N₂ molecules.", "Our list of phases has no other structure of this formula, so none was compared."], "structure": {"cell": {"a": 6.41, "c": 16.836}, "sites": [["Ca", "9d", 0.5, 0, 0.5], ["Hf", "9e", 0.5, 0, 0], ["W", "3a", 0, 0, 0], ["N", "6c", 0, 0, 0.2627], ["N", "18h", 0.1557, 0.8443, 0.0663]], "relaxed_in": "r²SCAN", "before_relaxation": {"source": "a calculated one from the Alexandria database", "space_group": "R-3m", "cell": {"a": 6.435, "c": 16.921}, "sites": [["Ca", "9d", 0.5, 0, 0.5], ["Hf", "9e", 0.5, 0, 0], ["W", "3a", 0, 0, 0], ["N", "6c", 0, 0, 0.2628], ["N", "18h", 0.1565, 0.8435, 0.0664]]}}, "values": {"formation_energy_eV_per_atom": -1.522, "energy_above_hull_meV_per_atom": 51, "cohesive_energy_eV_per_atom": 6.3, "band_gap_eV": 0.77, "gap_is_direct": true, "least_direct_gap_eV": 0.77, "density_g_per_cm3": 7.91, "volume_Å3_per_atom": 13.31, "magnetic_order": "none", "formation_energy_with_spin_orbit_eV_per_atom": -1.517, "band_gap_with_spin_orbit_eV": 0.72, "least_direct_gap_with_spin_orbit_eV": 0.72, "dimensions_of_bonding": 3, "is_polar": false, "nearest_neighbours_Å": {"W–N": 2.06, "Hf–N": 2.2, "Ca–N": 2.46}, "neighbours": {"Ca": "6 N at 2.46 Å [CaN₆ octahedron, angles 75 to 105°]", "Hf": "6 N (2 at 2.20 and 4 at 2.22 Å), 4 Hf at 3.21 Å and 2 W at 3.21 Å [HfN₆ octahedron, angles 79 to 101°]", "W": "6 N at 2.06 Å and 6 Hf at 3.21 Å [WN₆ octahedron, angles 87 to 93°]", "N1": "3 Hf at 2.20 Å and 3 Ca at 2.46 Å", "N2": "1 W at 2.06 Å, 2 Hf at 2.22 Å and 2 Ca at 2.46 Å"}, "shortest_distances_of_other_pairs_Å": {"Ca–Ca": 3.21, "Ca–Hf": 3.36, "Ca–W": 3.36}, "lowest_mixture_of_other_formulas": [{"formula": "CaHf4N6", "space_group": "Cmcm", "share_of_atoms": 0.367, "formation_energy_eV_per_atom": -1.866, "structure_is_from": "Alexandria"}, {"formula": "Ca3W2N6", "space_group": "I4/mmm", "share_of_atoms": 0.367, "formation_energy_eV_per_atom": -1.102, "structure_is_by_analogy": true}, {"formula": "CaHfN2", "space_group": "R-3m", "share_of_atoms": 0.267, "formation_energy_eV_per_atom": -1.818, "structure_is_from": "the Materials Project"}], "energy_above_that_mixture_meV_per_atom": 51}, "notes_on_the_results": {"notes": ["Through its 6 N, Ca shares edges with 4 Ca, 4 Hf and 2 W, and corners with 6 Hf. Through its 6 N, Hf shares edges with 4 Ca, 4 Hf and 2 W, and corners with 6 Ca. Through its 6 N, W shares edges with 6 Ca and 6 Hf.", "No moments survive from a start with parallel spins.", "The band gap is direct, at Γ.", "At its size, the gap in r²SCAN is typically 20 to 40% too narrow, by our tests, and can be under half the real one."]}, "run_times": {"relaxation_and_ground_state": ["The learned potential PET-MAD, first guess at the structure, which DFT may not use (15 atoms): 13 s on 4 vCPUs (Intel Xeon).", "r²SCAN single point, 3 runs (15 atoms): from 9 s (4×4×4 k-mesh) to 21 s (6×6×6 k-mesh) on 4 vCPUs (AMD EPYC), summing to 46 s.", "r²SCAN relaxation (15 atoms, 98 k-points, 5 steps): 15 s on 4 vCPUs (AMD EPYC).", "r²SCAN single point with band energies (15 atoms, 5×5×5 k-mesh, bands at 101 k-points): 12 s on 16 vCPUs (AMD EPYC).", "r²SCAN single point with band energies (15 atoms, 5×5×5 k-mesh, bands at 3 k-points): 11 s on 4 vCPUs (AMD EPYC).", "r²SCAN+SOC single point with band energies (15 atoms, 4×4×4 k-mesh, bands at 9 k-points): 14 s on 16 vCPUs (AMD EPYC).", "Together these used 13 vCPU-minutes."]}}